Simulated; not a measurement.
{"formula": "GaAsO4", "space_group": "P3_121", "property": "point defect", "of": {"defect": "Er on Ga's site"}, "method": {"name": "r²SCAN supercell at one k-point, searched from several starting structures in PBEsol, corrected for its size, and set against HSE06's band edges, with the 4f electrons of Er held in the core, as many as Er³⁺ has", "program": "VASP 6.6.1, with our DFT code for the band edges and the permittivity, and pydefect 0.10.1 for the correction", "known_error": "This sort of defect wasn't checked systematically, but donors' levels deeper than 0.1 eV were 0.4 eV from measured ones on average, and anion vacancies' 0.6 eV; any level at which the 4f shell of Er gains or loses an electron is missing, and so is any charge that needs one, and localised holes were up to 0.8 eV too deep; formation energies were 0.5 eV off for Schottky and Frenkel pairs, nearly all in halides, and a like calculation of neutral oxygen vacancies was 0.8 eV off."}, "notes": ["Charges from +2 to −2 were calculated, in a supercell of 72 atoms whose images lie 10.0 Å apart. There, at one mean-value k-point, away from Γ, VASP relaxed 15 defect structures with PBEsol, and then, with r²SCAN, the best at each charge that the defect held. A relaxation stops, often at its first step in the second functional, once it is predicted to gain under 4 meV more in the first or 8 meV in the second, and that gain is counted. One that runs out of steps may have up to 50 meV left. The size correction (after Kumagai and Oba) uses a static permittivity of 5.9 to 6.0 by axis.", "The 4f electrons of Er are held in the core, so any band edge, level or trapping that they would bring is left out.", "O₂ is taken as no richer than at 1000 K and 1 bar, and all else is at 0 K.", "An electron that might trap itself beside it wasn't sought. Only the nearest neighbours are listed, so longer bonds may be left out. HSE06 often makes so wide a gap too narrow, by a few tenths of an eV or, in the widest, by over 2 eV, so levels may lie further from one edge or both than is given, and one just inside the true gap may be missed. The edges' error also passes into the formation energies of charged states, and of those with a shallow or localised carrier.", "The remaining notes are on the crystal's structure and ground state.", "The gap in r²SCAN is typically 20 to 30% too narrow, by our tests."], "caution": "Some of these results are doubtful; see the notes after them.", "values": {"host_band_gap_eV": 5.41, "stable_charges": [1, 0], "transition_levels": [{"charges": "+1/0", "above_valence_band_eV": 1.28, "below_conduction_band_eV": 4.13, "kind": "hole localised at the defect"}], "formation_energy_with_fermi_level_at_valence_band_top_eV": {"+1": 0.46, "0": 1.74}, "formation_energy_with_fermi_level_in_mid_gap_eV": 1.74, "growth_for_these_energies": {"favours_the_defect": "most", "chemical_potentials_from_elements_at_0_K_eV": {"Er": -10.01, "Ga": -3.98}, "in_equilibrium_with": ["solid ErAsO₄ from the Materials Project"]}, "unpaired_electrons_outside_4f_shells": {"+1": 1, "0": 0}, "capture_of_a_carrier": {"charge_before": 1, "captures": "electron", "zero_phonon_line_eV": 4.13, "relaxation_energy_eV": 1.94, "mean_phonon_energy_meV": 48, "huang_rhys_factor": null, "classical_barrier_to_nonradiative_capture_eV": 0.61, "emission_peak_if_radiative_eV": 2.18, "emission_width_at_300_K_eV": 0.84}}, "structure": {"cell": {"a": 4.999, "c": 11.439}, "sites": [["Ga", "3a", 0.451, 0, "1/3"], ["As", "3b", 0.4491, 0, "5/6"], ["O", "6c", 0.0801, 0.6825, 0.2836], ["O", "6c", 0.1014, 0.7044, 0.7949]], "relaxed_in": "r²SCAN", "starting_structure": "a measured one from the Crystallography Open Database"}, "ground_state": {"method": "r²SCAN", "program": "our DFT code", "energy_above_hull_meV_per_atom": 0, "magnetic_order": "none"}, "notes_on_the_results": {"notes": ["Aligned by the mean electrostatic potential, HSE06's valence-band top lies 0.84 eV below r²SCAN's, and its conduction-band bottom 0.45 eV above r²SCAN's, whose gap is 4.11 eV with the supercell's settings. Unless it is said below, a deep level stays put while those edges move, so its depth changes by that edge's shift.", "At the level (+1/0) the hole is localised on a single O (one with 1 As and 1 Er neighbours). Its energy is taken from the orbital that it empties, in the distorted cell with that orbital filled, since r²SCAN would spread it out, and moves with the valence-band top from r²SCAN to HSE06.", "At a charge of 0, it has 4 O at 2.10 to 2.14 Å, where Ga had 4 O at 1.83 Å, and lies 0.4 Å off the site. At a charge of +1 the defect has the localised hole. 84% of its orbital is on one O. The O's bond to As, of 1.67 Å, lengthens by 0.08 Å, and its bond to Er, of 2.12 Å, lengthens by 0.60 Å. The O moves 0.30 Å relative to those neighbours.", "At a charge of +1 the defect can capture an electron from the conduction-band bottom, which frees 4.13 eV. The atoms then move, by 13.3 amu^½ Å in mass-weighted distance, and give 1.94 eV to phonons, so the emission peaks at 2.18 eV. Of that relaxation, 0.33 eV is the correction for the cell's size, mostly for the ions' polarisation beyond it. The motion and its forces are only those within the cell. By the forces that set off that motion, the phonons' mean energy is 48 meV, and so the Huang–Rhys factor is 40. That makes the band 0.72 eV wide at half its height in the cold, and 0.84 eV at 300 K. The two states' parabolas cross 0.61 eV up, which is the classical barrier to capture without light. Any error in HSE06's gap passes into these energies. Stiff modes rule the phonons' mean energy, and far softer ones the atoms' motion, so that Huang–Rhys factor can't be trusted. This isn't the light of a transition within Er's own d or f shells, which wasn't calculated. In our tests in GaN, this method's emission peaks were 0.15 to 0.9 eV too low.", "By this method a hole also traps itself in the perfect crystal, by 0.88 eV, so no more than the rest of its depth binds it to the defect.", "With the Fermi level at the valence-band top, the formation energy is 1.91 eV at a charge of +2. By these runs that charge is never stable, and in a larger cell the defect may not keep it."]}, "run_times": {"this_property": ["Our DFT code, r²SCAN single point (18 atoms, 50 k-points): 8 s on 4 vCPUs (AMD EPYC 9R45).", "Our DFT code, HSE06 single point (18 atoms, 36 k-points): 29 s on 16 vCPUs (AMD EPYC).", "Our DFT code, r²SCAN single point with band energies (18 atoms, 72 k-points, bands at 4 k-points): 12 s on 4 vCPUs (Intel Xeon 6975P-C).", "Our DFT code, r²SCAN DFPT Γ-point phonons, permittivity and Born charges with their ground state (18 atoms, 50 k-points, further k-points of its own for the field's response): 1.8 min on 4 vCPUs (Intel Xeon 6975P-C).", "pydefect, finite-size charge corrections, 23 runs: 2 to 3 s each on 4 vCPUs, summing to 54 s.", "Its runs, timed or not, include those on the perfect crystal, and any on an element, but not those behind its hull of competing phases."]}}